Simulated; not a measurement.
{"formula": "Y2VO4(AsO4)", "space_group": "I-4m2", "property": "relaxed structure and formation energy", "method": {"name": "r²SCAN", "program": "dft", "known_error": "On oxides and halides in our tests, it missed measured formation enthalpies by 0.07 eV per atom and volumes by 1% on average. Its competing phases and elements may have used any of our builds. Put on one zero, their energies agreed within 0.13 meV per atom in nine of ten, but about one magnetic run in fifty ended in another state."}, "notes": ["A learned potential took the relaxation's first steps, and DFT finished it. No distortion of lower symmetry was looked for, except any that an order of spins or orbitals brings, so the crystal may be unstable against one.", "The hull is built from a list of measured and predicted phases of these elements, in the same method. Most of those were relaxed by a learned potential and then loosely by DFT, which in a few left the potential's cell as it was.", "In our tests the cohesive energies of 22 transition metals missed by 0.4 eV per atom on average, and a compound carries its elements' errors in proportion.", "A label such as Y1 counts that element's sites, in the structure's order.", "Our list of phases has no other structure of this formula, so none was compared.", "In our tests on thirteen oxides of pentavalent V, the gap in r²SCAN was from 13% narrower than the measured one to 30% wider, and more often wider."], "values": {"formation_energy_eV_per_atom": -2.958, "energy_above_hull_meV_per_atom": 0, "cohesive_energy_eV_per_atom": 6.17, "band_gap_eV": 3.84, "gap_is_direct": true, "least_direct_gap_eV": 3.84, "density_g_per_cm3": 4.52, "volume_Å3_per_atom": 13.21, "magnetic_order": "none", "dimensions_of_bonding": 3, "is_polar": false, "nearest_neighbours_Å": {"As–O": 1.69, "V–O": 1.71, "Y–O": 2.29}, "neighbours": {"Y1": "8 O (4 at 2.31 and 4 at 2.43 Å) [distorted YO₈ triangular dodecahedron]", "Y2": "8 O (4 at 2.29 and 4 at 2.42 Å)", "V": "4 O at 1.71 Å [VO₄ tetrahedron, angles 100 to 115°]", "As": "4 O at 1.69 Å [AsO₄ tetrahedron, angles 99 to 115°]", "O1": "1 V at 1.71 Å and 2 Y at 2.29 and 2.43 Å", "O2": "1 As at 1.69 Å and 2 Y at 2.31 and 2.42 Å"}, "shortest_distances_of_other_pairs_Å": {"Y–V": 3.15, "Y–Y": 3.88}, "lowest_mixture_of_other_formulas": [{"formula": "YAsO4", "space_group": "I4_1/amd", "share_of_atoms": 0.5, "formation_energy_eV_per_atom": -2.621, "structure_is_from": "the Materials Project"}, {"formula": "YVO4", "space_group": "I4_1/amd", "share_of_atoms": 0.5, "formation_energy_eV_per_atom": -3.294, "structure_is_from": "the Materials Project"}], "energy_above_that_mixture_meV_per_atom": 0}, "structure": {"cell": {"a": 7.099, "c": 6.291}, "sites": [["Y", "2a", 0, 0, 0], ["Y", "2c", 0, 0.5, 0.25], ["V", "2b", 0, 0, 0.5], ["As", "2d", 0, 0.5, 0.75], ["O", "8i", 0.1837, 0, 0.6747], ["O", "8i", 0.3187, 0, 0.0765]], "relaxed_in": "r²SCAN", "before_relaxation": {"source": "a calculated one, made by putting other elements into a structure from the Materials Project or the Crystallography Open Database and relaxing it with the learned potential PET-OMat", "space_group": "I-4m2", "cell": {"a": 7.177, "c": 6.357}, "sites": [["Y", "2a", 0, 0, 0], ["Y", "2c", 0, 0.5, 0.25], ["V", "2b", 0, 0, 0.5], ["As", "2d", 0, 0.5, 0.75], ["O", "8i", 0.1846, 0, 0.6774], ["O", "8i", 0.3182, 0, 0.0737]]}}, "notes_on_the_results": {"notes": ["Through its 8 O, Y1 shares edges with 4 Y and 2 V, and corners with 4 As. Through its 8 O, Y2 shares edges with 4 Y and 2 As, and corners with 4 V. Through its 4 O, V shares edges with 2 Y, and corners with 4 Y. Through its 4 O, As shares edges with 2 Y, and corners with 4 Y.", "The formation energy is relative to hcp Y (ferromagnetic in r²SCAN, unlike the real metal; the moments lower that metal by about 40 meV per Y atom), bcc V, black As (not its usual form) and O₂ molecules.", "No moments survive from a start with parallel spins.", "The band gap is direct, at Γ."]}, "run_times": {"relaxation_and_ground_state": ["r²SCAN single point, 2 runs (12 atoms): 13 s (4×4×4 k-mesh, spin-polarised) and 16 s (256 k-points) on 4 vCPUs (AMD EPYC).", "r²SCAN relaxation (12 atoms, 4×4×4 k-mesh, 6 steps): 15 s on 4 vCPUs (AMD EPYC).", "r²SCAN single point with band energies, 3 runs (12 atoms, 4×4×4 k-mesh): from 10 s (bands at 9 k-points) to 18 s (bands at 60 k-points) on 4 vCPUs (AMD EPYC), summing to 39 s.", "Together these used 5.5 vCPU-minutes."]}}